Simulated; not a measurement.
{"formula": "ThIr3B2", "space_group": "P6/mmm", "property": "shifts of the vibrations at Γ with pressure", "method": {"name": "harmonic modes at Γ, from force constants by displacements in r²SCAN, in cells with 2% less and more volume, with the shape and atoms relaxed, in the same magnetic order", "program": "The DFT code, with our own scripts for the modes and their slopes", "known_error": "In our only test on a metal, Sb, the slope was nearly twice the measured one, while in 14 insulators without moments, half of 62 measured slopes, all under 10 cm⁻¹ per GPa, were met within 0.4."}, "notes": ["A Grüneisen parameter is −d ln ν/d ln V, and a slope is that times the frequency over the bulk modulus, both at zero pressure and 0 K.", "In our tests, two codes' Grüneisen parameters differed by up to 0.15 for lines above 170 cm⁻¹, and mostly by up to 0.4 for those from 90 to 150, and none under 90 was compared. For a line near 90 cm⁻¹ that pressure softens fast, they were −5.9 and −4.4.", "In our tests on 20 non-magnetic metals in r²SCAN, 1.5 times the k-points along each axis changed the highest line's Grüneisen parameter by 3% or less in 18, and by 10 and 14% in the other two.", "The magnetic order lowers the symmetry, and so splits some lines. Their means are given.", "The k-points can move a metal's low modes far: in our tests a denser mesh raised one by half in one metal, and made a large imaginary one real in another.", "The vibrations are calculated without spin–orbit coupling, which can shift them with such heavy atoms.", "The remaining notes are on the crystal's structure and ground state.", "A real form can lie above another if it is made at high pressure or temperature. DFT can also misrank two forms, as r²SCAN puts rutile above anatase, and hcp Co above bcc."], "caution": "Some of these results are doubtful; see the notes after them.", "structure": {"cell": {"a": 5.467, "c": 3.231}, "sites": [["Th", "1a", 0, 0, 0], ["Ir", "3g", 0.5, 0, 0.5], ["B", "2c", "1/3", "2/3", 0]], "relaxed_in": "r²SCAN", "starting_structure": "a measured one from the Crystallography Open Database"}, "values": {"highest_mode_slope_cm-1_per_GPa": 5.4, "highest_mode_gruneisen_parameter": 2.5, "least_gruneisen_parameter_of_modes_from_50_cm-1": 1.43, "modes": [{"frequency_cm-1": 63, "symmetry": "E2u", "allowed_in": "neither Raman nor infrared", "gruneisen_parameter": 7.4, "slope_cm-1_per_GPa": 1.8, "kinetic_energy_and_motion": "Ir 100%"}, {"frequency_cm-1": 84, "symmetry": "B1u", "allowed_in": "neither Raman nor infrared", "gruneisen_parameter": 2.0, "slope_cm-1_per_GPa": 0.6, "kinetic_energy_and_motion": "Ir 100%"}, {"frequency_cm-1": 95, "symmetry": "A2u", "allowed_in": "infrared", "gruneisen_parameter": 2.0, "slope_cm-1_per_GPa": 0.7, "kinetic_energy_and_motion": "Th 72%, Ir 27%"}, {"frequency_cm-1": 101, "symmetry": "E1u", "allowed_in": "infrared", "gruneisen_parameter": 3.6, "slope_cm-1_per_GPa": 1.4, "kinetic_energy_and_motion": "Th 70%, Ir 30%"}, {"frequency_cm-1": 181, "symmetry": "E1u", "allowed_in": "infrared", "gruneisen_parameter": 1.43, "slope_cm-1_per_GPa": 1.0, "kinetic_energy_and_motion": "Ir 95%"}, {"frequency_cm-1": 230, "symmetry": "B2u", "allowed_in": "neither Raman nor infrared", "gruneisen_parameter": 2.02, "slope_cm-1_per_GPa": 1.7, "kinetic_energy_and_motion": "Ir 100%"}, {"frequency_cm-1": 254, "symmetry": "E1u", "allowed_in": "infrared", "gruneisen_parameter": 4.75, "slope_cm-1_per_GPa": 4.5, "kinetic_energy_and_motion": "B 92%; stretches Ir–B"}, {"frequency_cm-1": 435, "symmetry": "A2u", "allowed_in": "infrared", "gruneisen_parameter": 3.94, "slope_cm-1_per_GPa": 6.4, "kinetic_energy_and_motion": "B 96%; stretches Ir–B"}, {"frequency_cm-1": 513, "symmetry": "E2g", "allowed_in": "Raman", "gruneisen_parameter": 1.75, "slope_cm-1_per_GPa": 3.4, "kinetic_energy_and_motion": "B 100%; stretches Ir–B"}, {"frequency_cm-1": 580, "symmetry": "B1g", "allowed_in": "neither Raman nor infrared", "gruneisen_parameter": 2.5, "slope_cm-1_per_GPa": 5.4, "kinetic_energy_and_motion": "B 100%; stretches Ir–B"}], "bulk_modulus_GPa": 267, "percent_change_of_axes_for_1_percent_of_volume": {"a": 0.29, "c": 0.42}}, "ground_state": {"method": "r²SCAN", "program": "dft", "energy_above_hull_meV_per_atom": 23, "magnetic_order": "antiferromagnetic", "kind_of_order_is_decided_in_this_method": false}, "notes_on_the_results": {"notes": ["If it's really a metal, free electrons largely hide the infrared lines.", "A separate calculation of its harmonic spectrum, by frozen waves, found no imaginary mode at its own wavevectors.", "The remaining notes are on the crystal's structure and ground state.", "The crystal lies 23 meV per atom above another structure of this formula, one from our own calculations in space group Ama2.", "The magnetic order is undecided, since the lowest states are too close to rank with confidence. Only some starts reach its moments, and DFT often gives such a metal moments that the real one lacks, so this one's may not be real."]}, "run_times": {"this_property": ["r²SCAN relaxation in a fixed cell, 6 runs (12 atoms, 528 k-points, spin-polarised): from 21 s (1 step) to 47 s (3 steps) on 16 vCPUs (AMD EPYC), summing to 3.1 min.", "r²SCAN finite-difference Γ-point phonons with their ground state, 3 runs (12 atoms, 528 k-points, spin-polarised): 13 to 17 min each on 16 vCPUs (Intel Xeon), summing to 47 min.", "Together these used 13 vCPU-hours."]}}